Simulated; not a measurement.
{"formula": "Zr3NiRh2", "space_group": "Cmmm", "property": "optical response and colour of a metal", "method": {"name": "r²SCAN", "program": "dft", "known_error": "In our tests on 21 metals, its reflectance near 633 nm missed the measured one by 4 percentage points in the median, but by 19 to 28 in copper, TiN and AuAl₂, and in an earlier test by 38 in VN."}, "notes": ["The spectrum is that of independent particles, without local fields or spin–orbit coupling. The free electrons' damping isn't calculated, but taken as 0.1 eV. The transitions between bands are smeared by 0.1 eV, and their lifetimes, which would smooth peaks and dips, are left out.", "A reflectance is a flat surface's at normal incidence, and the colour is that of its mirror reflection in daylight. They and ε are means over polarisations. The film is free-standing and has that mean ε, and the sunlight is AM1.5G. The sphere is far smaller than the wavelength, and a value for a range is a mean over photon energy. The dip is the lowest clear local minimum from 390 to 750 nm, and its place is only rough.", "The lowest plasmon is taken as the first energy at which ε₁ rises through zero with an ε₂ under 2, or under 5 if that zero is sharp. The strongest peak of energy loss can lie far higher. Over 8 eV ε₁ often grazes zero, so the plasmon can be many eV wide, and another zero could have counted. Its energy hasn't been tested against measurement."], "values": {"unscreened_plasma_energy_of_free_electrons_eV": 5.48, "least_unscreened_plasma_energy_over_polarisations_eV": 4.97, "polarisation_of_plasmon_and_onset": "along c", "lowest_plasmon_eV": 11.68, "interband_onset_eV": null, "reflectance_percent": {"450 nm": 40, "550 nm": 39, "633 nm": 50, "650 nm": 53}, "permittivity_at_633_nm": {"ε1": -3.2, "ε2": 11}, "dip_in_reflectance": {"wavelength_nm": 490, "reflectance_percent": 38}, "interband_ε2": {"0.5 eV": 68, "0.75 eV": 39, "1 eV": 26, "1.25 eV": 22, "1.5 eV": 17, "2 eV": 10, "3 eV": 14, "5 eV": 12}, "plasmonic_quality_−ε1/ε2_at_633_nm": 0.3, "colour_CIELAB": {"L*": 70, "a*": 8, "b*": 2, "C*": 9}, "sunlight_absorbed_by_an_opaque_piece_percent": 39, "daylight_through_a_10_nm_film_percent": 40, "width_of_hyperbolic_range_eV": 0.0, "absorption_of_a_small_sphere_in_water_um2_per_um3": {"400 to 700 nm": 17, "700 to 1350 nm": 5.7}, "mean_interband_ε2_from_800_to_2500_nm": 30}, "structure": {"cell": {"a": 4.616, "b": 13.891, "c": 3.223}, "sites": [["Zr", "2a", 0, 0, 0], ["Zr", "4i", 0, 0.3381, 0], ["Ni", "2c", 0.5, 0, 0.5], ["Rh", "4j", 0, 0.1698, 0.5]], "relaxed_in": "r²SCAN", "starting_structure": "a calculated one from the Alexandria database"}, "ground_state": {"method": "r²SCAN", "program": "dft", "energy_above_hull_meV_per_atom": 95, "magnetic_order": "none", "kind_of_order_is_decided_in_this_method": false}, "notes_on_the_results": {"notes": ["The free electrons' plasma energy is 5.48 eV (5.5 along a, 5.0 along b and 5.9 along c). The plasmon is given for light polarised along c, where the crystal conducts best. That polarisation's ε₁ first rises through zero at 2.14 eV, but with an ε₂ of 9.5 that is too damped to count as a plasmon. The lowest zero that is sharp, or has little loss, is the plasmon at 11.68 eV.", "Up to 8 eV, the mean ε₂ of the transitions between bands has a local peak of 17 at 3.8 eV. For light polarised along c, the ε₂ of the transitions between bands is already over 1 at 0.3 eV, the lowest energy that is looked at, so no onset is given. A clear window, in which it stays under 1 just above the plasmon, is looked for only where the plasmon lies under 5 eV.", "Between 0.5 and 5 eV, a small sphere of it in water absorbs with its most prominent peak at 2.12 eV, where its cross-section for each volume is 21 μm² per μm³ and ε is −1.1 + 9.8i for the polarisation that absorbs most. By 5 eV that cross-section has risen further, to 43. The sphere's plasmon needs ε₁ near −3.5 and a small ε₂.", "From 4.03 eV to 4.19 eV, ε₁ is negative for one polarisation and positive for another. But to count as hyperbolic it has to be larger in size than ε₂ in both, and no such range is 0.05 eV wide. Within that stretch it comes nearest at 4.12 eV, where ε is 1.1 + 17i along a, 0.60 + 17i along b and −0.92 + 16i along c."]}, "run_times": {"this_property": ["r²SCAN single point with independent-particle optics (6 atoms, 560 k-points, 140-point k-mesh for the optics, 109 bands, k·p interpolation between the k-points): 31 s on 4 vCPUs (AMD EPYC)."]}}